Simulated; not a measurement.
{"step": "Ru(acac)3* + O* → Ru(acac)2* + CH3C(O)2CHC(CH3)O*", "abbreviations": {"acac": "acetylacetonate, C5H7O2"}, "face": "Ru(10-15)", "about": "Part of a network of reactions for the thermal atomic layer deposition of Ru on itself. The slab was cut from the crystal at rev-vdW-DF2's lattice (a = 2.711, c = 4.276 Å), and is 7.2 Å thick, with its lowest 50% of atoms held. It has narrow (0001) terraces, between steps of both close-packed sorts. In rev-vdW-DF2's tests of this slab with Cl, CO and an adatom, a finer k-mesh than the energies' moved an energy of adsorption by up to 0.01 eV (0.6%), a wider cell (where the site was the same) by 0.01 eV (0.6%), and more held layers by 0.13 eV (7.0%), where the percentages are of those energies' mean size.", "method": "Plane-wave PAW DFT in our DFT code. rev-vdW-DF2 made the structures and vibrations, from starts that learned potentials proposed, and r²SCAN+rVV10, optB88-vdW and RPBE are single points on those structures. optB88-vdW is close kin to rev-vdW-DF2, so their agreement shows little, and RPBE has no dispersion, so it binds large fragments too weakly. A star marks what is adsorbed. Each fragment is alone in its cell on a clean face, where a film that grows is crowded and rough. Energies are electronic, with no zero-point energy unless they say so. The slab is Ru100, with its lowest 50 atoms held, in a cell of 1.69 nm² by 27.5 Å, with a dipole correction. Its k-mesh is 2×2 shifted for structures and 2×2 shifted for energies, which are extrapolated from a Gaussian smearing of 0.2 eV. Each energy had a search for lower electronic states. rev-vdW-DF2's also tested for a magnet, and the other methods have spin only where it found one. Wavenumbers are with the slab held still, so by the reduced mass the stretch of a bond to one of its atoms is too low, by up to about half where that atom is much the lighter. Reactants and products are each at their lowest found, and apart, from runs that aren't among those timed here. For a metal complex that any cycle doses, a whole silane, H2, O2, O3 and N2O, that is only among the forms in which it lands from the gas. Atoms count as bonded within 1.22 times the sum of their covalent radii plus 0.1 Å, and hollows of different stacking aren't told apart.", "search": "The learned potential PET-MAD began 32 scans, and refined the lowest, which it also tried at 24 other places. Another learned potential climbed from 32 copies of the lowest tops. A second search began from a low pose of Ru(acac)3* that DFT had relaxed. DFT tried 2 of the lowest paths, and a lower one may exist. Moves between sites and conformers are taken to be faster than the step. One calculator jumped between all these structures, which is the likely cause of any warning on its trajectory's energy.", "known_errors": ["Against 15 barriers of small molecules on Ru, Rh, Ir and NiAl, derived from measurements (three are those of functionals that match molecular beams, one of them RPBE), the mean absolute error was 0.41 eV (46% of the mean size) in rev-vdW-DF2, 0.50 (55%) in r²SCAN+rVV10, 0.35 (39%) in optB88-vdW and 0.16 (18%) in RPBE. On average rev-vdW-DF2 put the 7 from the gas 0.56 eV (77%) too low, the 5 splittings on the surface 0.29 eV (31%) too low and the 3 recombinations 0.28 eV (22%) too high. In rev-vdW-DF2, 29 differences between them of over 0.2 eV (0.87 on average) were 58% off, and 86% had the right sign. So rev-vdW-DF2 missed our pass mark (0.2 eV and 25%, with differences under 50% off and 85% right in sign). RPBE met it. Trends between faces are barely tested. No measured case had a halogen, a precursor or a large ligand, or was on Mo or a silicide.", "In all 26 whole reactions that were checked against tabulated enthalpies (of metal halides, carbonyls and RuO₄), all four methods put the way from the gaseous precursor to the film too far uphill, by a mean 1.6 to 1.9 eV a molecule (47% to 57% of the mean size). Their spread doesn't show this error, and how it's shared among the steps is unknown.", "A random 162 steps were searched again on PET-MAD alone, about three times as hard and from another seed. In rev-vdW-DF2 its top was over 0.1 eV lower (about 14% of a typical barrier) in 24, and that much higher in 11. Only 10 of the lower ones were converged saddles that lead to the products, and those were at most 0.5 eV lower.", "As a test of the program alone, VASP made r²SCAN+rVV10 single points on the same structures for 1099 steps of smaller fragments without spin. Its barriers differed from our DFT code's by a mean 0.004 eV (0.6% of their mean size), and by at most 0.03."], "outcome": "The top is a saddle that was converged on DFT's forces, with a negative curvature along its mode. DFT relaxations from its two sides gave the structures before and after it. Those could stop at 0.05 eV/Å, so either may be a shelf and no true minimum. It's the highest point of a path of several stages, not all of which DFT followed.", "reaction_energy_eV": {"rev-vdW-DF2": -0.94, "r²SCAN+rVV10": -1.07, "optB88-vdW": -0.64, "RPBE": -0.36, "range": "0.71 eV, 94% of their mean size (0.43 eV without RPBE)", "signs": "agree"}, "in_rev-vdW-DF2": {"apart": {"Ru(acac)3*": "Ru to 2 Ru; O to 1 Ru (×4); C to 1 Ru (×3); C to 2 Ru", "O*": "O to 2 Ru", "Ru(acac)2*": "Ru to 5 Ru; C to 1 Ru (×4); O to 1 Ru (×3)", "CH3C(O)2CHC(CH3)O*": "O to 2 Ru (×3); C to 1 Ru"}, "along_the_path": {"before": {"eV_against_the_top_on_the_structures_mesh": -0.89, "parting_Ru1–O43_Å": 2.1, "forming_C34–O44_Å": 1.54, "bonded": "Ru to 2 Ru; O to 1 Ru (×4); C to 1 Ru (×3); H to 1 Ru; O to 2 Ru"}, "top": {"eV_against_the_top_on_the_structures_mesh": 0.0, "parting_Ru1–O43_Å": 2.67, "forming_C34–O44_Å": 1.49, "bonded": "Ru to 2 Ru; O to 1 Ru (×4); C to 1 Ru (×2); O to 2 Ru"}, "after": {"eV_against_the_top_on_the_structures_mesh": -0.68, "parting_Ru1–O43_Å": 4.5, "forming_C34–O44_Å": 1.45, "bonded": "Ru to 5 Ru; O to 1 Ru (×3); C to 1 Ru (×2); O to 2 Ru (×2)"}}, "at_the_top": {"bonds_to_the_slab_Å": {"Ru1–Ru(s)": [2.56, 2.77], "O15–Ru(s)": [2.11], "C20–Ru(s)": [2.31], "O21–Ru(s)": [2.07], "C22–Ru(s)": [2.23], "O35–Ru(s)": [2.02], "O44–Ru(s)": [2.07, 2.09]}, "own_bonds_Å": {"C2–C6": 1.51, "Ru1–O7": 2.11, "C6–O7": 1.27, "C6–C8": 1.41, "C8–C10": 1.39, "C10–C11": 1.5, "Ru1–O15": 2.13, "C10–O15": 1.31, "C16–C20": 1.51, "Ru1–O21": 2.05, "C20–O21": 1.39, "C20–C22": 1.44, "C22–C24": 1.43, "C24–C25": 1.5, "Ru1–O29": 2.01, "C24–O29": 1.29, "C30–C34": 1.53, "C34–O35": 1.39, "C34–C36": 1.5, "C36–C38": 1.35, "C38–C39": 1.51, "C38–O43": 1.36, "C34–O44": 1.49}, "bader_charge_e": -1.92, "bader_charges_e": {"Ru1": 1.02, "C2": 0.01, "C6": 0.79, "O7": -1.09, "C8": -0.03, "C10": 0.67, "C11": -0.04, "O15": -1.1, "C16": 0.04, "C20": 0.41, "O21": -0.97, "C22": -0.13, "C24": 0.72, "C25": 0.0, "O29": -1.08, "C30": 0.03, "C34": 0.92, "O35": -1.02, "C36": -0.03, "C38": 0.53, "C39": 0.03, "O43": -1.09, "O44": -0.94}, "work_function_eV": {"clean": 4.87, "with_it": 3.73}, "d_band_centre_of_the_bonded_atoms_when_clean_eV": -1.41, "largest_move_of_a_slab_atom_Å": 0.15, "wavenumbers_cm-1": "153i 29 54 58 67 79 87 96 104 105 114 120 127 151 152 169 181 186 197 206 211 213 216 219 221 237 249 256 262 270 281 287 291 308 314 345 357 378 384 414 435 446 450 492 510 511 528 552 553 584 586 591 615 622 659 667 668 765 772 777 826 835 880 893 910 926 951 952 987 988 994 999 1002 1005 1008 1011 1016 1023 1053 1100 1145 1174 1187 1203 1239 1254 1292 1307 1329 1332 1333 1347 1350 1358 1367 1370 1392 1405 1408 1411 1414 1420 1421 1423 1425 1425 1429 1444 1483 1547 1589 2695 2734 2832 2898 2910 2935 2935 2945 2982 2993 3008 3011 3019 3023 3027 3031 3032 3047 3055 3064 3098", "structure_Å": "Ru1 0.00 0.00 1.27; C2 -0.14 -1.00 5.56; H3 0.72 -1.04 6.24; H4 -0.77 -1.89 5.77; H5 -0.74 -0.10 5.75; C6 0.29 -1.03 4.11; O7 -0.34 -0.24 3.33; C8 1.30 -1.95 3.74; H9 1.66 -2.61 4.53; C10 1.91 -2.09 2.51; C11 2.95 -3.14 2.28; H12 2.59 -3.80 1.44; H13 3.11 -3.77 3.16; H14 3.93 -2.66 2.02; O15 1.65 -1.33 1.47; C16 2.06 3.53 2.70; H17 3.05 3.35 2.27; H18 1.86 4.61 2.65; H19 2.07 3.21 3.75; C20 1.00 2.76 1.95; O21 1.35 1.42 1.86; C22 -0.36 3.19 1.99; H23 -0.53 4.15 2.51; C24 -1.56 2.43 1.79; C25 -2.86 3.04 2.20; H26 -2.85 4.14 2.10; H27 -3.70 2.63 1.61; H28 -3.05 2.78 3.26; O29 -1.61 1.20 1.39; C30 -0.16 -5.40 3.11; H31 0.62 -4.84 3.65; H32 0.31 -6.18 2.50; H33 -0.84 -5.87 3.84; C34 -0.92 -4.45 2.19; O35 -0.06 -3.94 1.23; C36 -1.69 -3.41 2.96; H37 -1.95 -3.71 3.98; C38 -2.25 -2.25 2.54; C39 -3.19 -1.47 3.42; H40 -2.86 -0.42 3.48; H41 -3.27 -1.90 4.42; H42 -4.20 -1.46 2.96; O43 -2.10 -1.64 1.33; O44 -2.00 -5.25 1.55; Ru(s) -0.37 0.29 -1.46; Ru(s) 1.61 1.37 -0.19; Ru(s) 2.96 -0.98 -0.14; Ru(s) 0.36 3.74 -0.04; Ru(s) -0.36 -4.33 -0.73; Ru(s) -1.66 -1.98 -0.72; Ru(s) -2.95 -4.26 -0.02; Ru(s) -1.59 -6.58 0.02"}}, "notes": ["Whatever has over nine atoms other than H is in a wider cell than the rest. Each energy is taken against its own cell's clean slab."], "run_times": ["a search for a fragment's poses with the learned potential PET-MAD (143 atoms): 3,993 s on 16 vCPUs (Intel Xeon).", "a search for a step's saddles with the learned potential PET-MAD, 2 runs (144 atoms): 6,987 to 10,263 s each on 16 vCPUs (Intel Xeon).", "rev-vdW-DF2 search for a saddle and its ends in our DFT code, with the learned potential PET-MAD choosing the steps, 2 runs (144 atoms): 2,708 to 4,951 s each on 16 vCPUs (AMD EPYC, Intel Xeon).", "rev-vdW-DF2 relaxation of a slab in our DFT code (100 atoms): 60 s on 16 vCPUs (AMD EPYC).", "rev-vdW-DF2 single point on a slab in our DFT code, with a search for lower electronic states, 3 runs (100 to 144 atoms): 54 to 1,178 s each on 16 vCPUs (AMD EPYC).", "r²SCAN+rVV10 single point on a slab in our DFT code, with a search for lower electronic states, 2 runs (100 to 144 atoms): 369 to 431 s each on 16 vCPUs (AMD EPYC).", "optB88-vdW single point on a slab in our DFT code, with a search for lower electronic states, 2 runs (100 to 144 atoms): 88 to 97 s each on 16 vCPUs (AMD EPYC).", "RPBE single point on a slab in our DFT code, with a search for lower electronic states, 2 runs (100 to 144 atoms): 89 to 202 s each on 16 vCPUs (Intel Xeon).", "searches for saddles and their ends with a learned potential, and not DFT (144 atoms): 56 s on one shared H100.", "rev-vdW-DF2 force constants of an adsorbate by finite differences in our DFT code, 8 runs (144 atoms): 1,297 to 3,163 s each on 16 vCPUs (AMD EPYC, Intel Xeon)."]}